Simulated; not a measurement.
{"property": "XPS core-level shifts at a defect", "host": "In₀.₅Ga₀.₅As, with In and Ga in alternate (001) planes (the real alloy is mostly random)", "formula": "InGaAs2", "space_group": "P-4m2", "defect": "a vacancy of As next to a vacancy of Ga", "symbol": "v_As–v_Ga(0)", "charge": 0, "series": ["Core-level shifts of the host's atoms around native defects in In₀.₅Ga₀.₅As, with In and Ga in alternate (001) planes (the real alloy is mostly random)"], "method": "Every value is calculated by DFT, and not measured, in the plane-wave PAW program VASP 6.6.1. The cell has 216 sites, on a lattice from r²SCAN in our DFT code, with one mean-value k-point, a cutoff of 410 eV, a finer grid for the density than usual and the PAW files As_GW, Ga_GW and In. The Ga that gets a hole has Ga_d_GW instead, whose d shell is in the valence, both with the hole and without, but not in the relaxation or the table of atoms. The In that gets a hole has In_d instead, whose d shell is in the valence, both with the hole and without, but not in the relaxation or the table of atoms. The start is the lowest state of this charge in an earlier search of many sites, shapes and spins, in r²SCAN and HSE06. Its relaxation is in the meta-GGA r²SCAN, as a closed shell. That state's bonds, charges and core levels are used to choose at most three atoms, within 5.5 Å of the defect. On that structure, r²SCAN, the screened hybrid HSE06 and the GGA PBEsol give each one's binding energy as the difference of two total energies (ΔSCF), without and with a whole core hole. Its electron leaves the cell, the valence electrons relax, and the atoms and the other core electrons are held. The hole has no spin, and there is no spin–orbit coupling. Such an energy holds a constant of the PAW file, so only its shift is given, from a reference in the same supercell. Our own code aligns each cell with the perfect one by its far atoms' core levels, and takes out the potential of a charged defect's images, as Kumagai and Oba's point charges (Phys. Rev. B 89, 195205) in the crystal's calculated static permittivity. Bader charges are from critic2, with the smooth valence density summed in the whole density's basins, so they can differ from all-electron ones. The warm-ups start from neutral atoms' density, which in a charged cell draws a harmless warning from VASP's mixer (BRMIX).", "definitions": "A positive shift is to a higher binding energy. It's that between two peaks of one sample, with one Fermi level, in the limit of few defects. A defect that moves the Fermi level also moves all the peaks together, which isn't counted. A charged defect's own potential is counted, with no screening by free carriers or by a nearby defect of the other sign. The initial-state part is from the Kohn–Sham core level in the ground state, and the screening part is the rest, which is negative where the electrons screen the hole better than at the reference. The final state is the one that an SCF with a closed shell reached, and there are no satellites, widths or intensities. Few atoms lie beside a dilute defect, so a shift doesn't show that its peak could be seen. A small v is a vacancy.", "lab_check": "This method missed its lab check, whose mark was a mean miss of 25%. On 36 shifts of a host's atom with one or two known bonds changed, r²SCAN's mean miss was 0.63 eV, or 56% of the measured shifts' mean size (59% in HSE06 and 52% in PBEsol). Of the 34 that were measured at 0.3 eV or more, it gave 33 the right sign and 1 almost no shift, but it gave the smaller shift of Si–H in silicon the wrong sign. All are lines of O, C, Si, Ge or As, so no metal's line was checked, and none was measured at a lone defect in a bulk crystal. They are of the same bond at a surface, at an interface or in a film, where its strain, screening and charge differ. Our shift was too large in 13 of the 14 where our defect was charged (mostly O–H), and too small in 15 of the 22 where it was neutral. On 6 shifts between two forms of a guest, mostly in heavily doped or implanted samples, r²SCAN's mean miss was 2.55 eV (89%), with every sign right. Most of that miss is from two shifts in SiO₂ between forms of opposite charge, which it made about 2.5 times too large.", "known_error": "In our tests in r²SCAN, a cell about twice as large moved 35 shifts at 16 charged defects by a mean 0.02 eV (1.5% of their mean size) and at most 0.08, and 12 shifts at 6 neutral ones by a mean 0.04 eV (6%) and at most 0.15, at a deep defect in silicon. A cutoff of 600 eV with harder PAW files for the light elements moved 20 shifts by a mean 0.01 eV (0.7%). Like atoms' core levels in the perfect cells differ by up to 0.04 eV, and mostly by under 0.01, so a shift of under 0.1 eV means little. Searching 61 defects again, with three times the random moves, found a lower state at 7 of their 183 stable charges (4%).", "notes": ["With one k-point, atoms that should be alike beside a deep defect in silicon can differ in their places and shifts, and the most shifted of them is the one given. This host's narrow gap probably gives it the same error.", "This PAW file for As freezes the shallow 3d shell that holds the hole, which can put its shifts off, above all beside O or F. "], "lines": [{"line": "As 3d", "atom": "As3", "which": "the As whose bonds the defect changes most, or one of several such, which is on or near a site of its own, 2.2 Å from the nearest part of the defect", "neighbours_in_r²SCAN": "1 Ga at 2.43 Å and 2 In at 2.58 to 2.59 Å", "Bader_charge_in_r²SCAN_e": -0.54, "against": "the line of As in the perfect crystal", "shift_eV": {"r²SCAN": -0.67, "HSE06": -0.69, "PBEsol": -0.58}, "agreement_between_methods": "The three methods agree on the sign. They span 0.11 eV, or 17% of their mean size.", "parts_in_r²SCAN_eV": {"initial_state": -0.64, "screening": -0.03}, "alignment_and_images_included_in_r²SCAN_eV": -0.07, "reference_sites_in_r²SCAN": [{"neighbours": "2 Ga at 2.48 Å and 2 In at 2.63 Å", "Bader_charge_e": -0.69}]}, {"line": "In 3d", "atom": "In5", "which": "the In whose bonds the defect changes most, or one of several such, which is on or near a site of its own, 3.1 Å from the nearest part of the defect", "neighbours_in_r²SCAN": "3 As at 2.58 to 2.59 Å", "Bader_charge_in_r²SCAN_e": 0.66, "against": "the line of In in the perfect crystal", "note": "With the hole the lowest empty level lies only 0.18 eV in r²SCAN and 0.13 eV in PBEsol above the highest filled one, at this k-point. So some charge may have fallen towards that hole, or another final state may lie close by, and this shift is less sure.", "shift_eV": {"r²SCAN": 0.65, "HSE06": 0.72, "PBEsol": 0.57}, "agreement_between_methods": "The three methods agree on the sign. They span 0.15 eV, or 23% of their mean size.", "parts_in_r²SCAN_eV": {"initial_state": 0.66, "screening": -0.01}, "alignment_and_images_included_in_r²SCAN_eV": -0.07, "reference_sites_in_r²SCAN": [{"neighbours": "4 As at 2.63 Å", "Bader_charge_e": 0.71}]}, {"line": "Ga 2p", "atom": "Ga4", "which": "the Ga whose bonds the defect changes most, or one of several such, which is on or near a site of its own, 3.1 Å from the nearest part of the defect", "neighbours_in_r²SCAN": "3 As at 2.41 Å", "Bader_charge_in_r²SCAN_e": 0.61, "against": "the line of Ga in the perfect crystal", "shift_eV": {"r²SCAN": 0.43, "HSE06": 0.55, "PBEsol": 0.36}, "agreement_between_methods": "The three methods agree on the sign. They span 0.19 eV, or 43% of their mean size.", "parts_in_r²SCAN_eV": {"initial_state": 0.57, "screening": -0.14}, "alignment_and_images_included_in_r²SCAN_eV": -0.07, "reference_sites_in_r²SCAN": [{"neighbours": "4 As at 2.48 Å", "Bader_charge_e": 0.68}]}], "structure_in_r²SCAN": {"shape": "A 4-fold site of Ga is empty. A 4-fold site of As is empty. The two empty sites are 2.48 Å apart.", "largest_force_eV_per_Å": 0.03, "triplet_above_the_closed_shell_at_this_structure_and_k_point_eV": 0.97, "primitive_cell_Å": ["4.1530 0.0000 0.0000", "0.0000 4.1530 0.0000", "0.0000 0.0000 5.9224"], "supercell_matrix": [[3, -3, 0], [3, 3, 0], [0, 0, 3]], "nearest_image_Å": 17.6}, "run_times": ["r²SCAN relaxation in VASP, with core levels and a triplet's single point (214 atoms): 1,617 s on 16 vCPUs (Intel Xeon).", "r²SCAN relaxation of the perfect cell in VASP, with core levels (216 atoms): 1,506 s on 16 vCPUs (AMD EPYC).", "r²SCAN single point in VASP, and its Bader charges in critic2, 2 runs (214 to 216 atoms): 865 to 931 s each on 16 vCPUs (Intel Xeon).", "r²SCAN single points without a core hole and with each, in VASP, from a semilocal warm-up, 6 runs (214 to 216 atoms): 731 to 3,692 s each on 16 vCPUs (AMD EPYC).", "HSE06 single point without a core hole, in VASP, from a semilocal warm-up, 6 runs (214 to 216 atoms): 2,165 to 3,449 s each on 16 vCPUs (AMD EPYC).", "HSE06 single point with a core hole, in VASP, from a semilocal warm-up, 6 runs (214 to 216 atoms): 2,270 to 3,353 s each on 16 vCPUs (AMD EPYC, Intel Xeon).", "PBEsol single points without a core hole and with each, in VASP, from a semilocal warm-up, 6 runs (214 to 216 atoms): 555 to 1,661 s each on 16 vCPUs (AMD EPYC, Intel Xeon).", "PBEsol single point without a core hole, in VASP, from a semilocal warm-up (216 atoms): 262 s on 16 vCPUs (AMD EPYC)."]}